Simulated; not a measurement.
{"formula": "PrCoIn5", "space_group": "P4/mmm", "property": "electric field gradients and quadrupole couplings", "method": {"name": "r²SCAN", "program": "our DFT code", "known_error": "In our tests on 74 crystals, none a known magnet or with a U, 83 quadrupole couplings lay typically 10% from the measured ones, but small ones can be far off, and in four salts with nearly degenerate d orbitals Fe's Mössbauer splittings were mostly 1.6 to 3 times too large."}, "notes": ["The gradients are for atoms at rest. Vzz is the tensor's principal value of largest size. A coupling is the size of eQVzz/h, for the isotope's tabulated quadrupole moment Q (Stone, IAEA, INDC(NDS)-0833, 2021). A site's number counts its element's sites in the structure's order.", "Spin–orbit coupling is left out, which can move the gradients at and beside In. In our tests it moved some heavy elements' by next to nothing, and Bi's in Bi₂Se₃ by over half.", "The gradients are those of the magnetic state, whose order, uneven filling of the orbitals or slight distortion can give a site a gradient or an asymmetry that the structure's symmetry forbids. Where it makes a site's atoms differ, the largest is given. An NQR line leaves out the hyperfine field of that order, which would split it.", "In our tests on five metals of lanthanides with 4f in the core, each relaxed in both codes, our DFT code's and VASP's gradients at atoms other than the lanthanide and Pt differed by up to a quarter, and small ones and their asymmetries by more.", "Any hyperfine field from the 4f moments of Pr is left out.", "The remaining notes are on the crystal's structure and ground state.", "Pr is calculated as trivalent, with its 4f electrons held in the core, so their moment and levels are left out. Its PAW file is pslibrary's, regenerated with an added f projector that was set by agreement with VASP.", "r²SCAN puts the magnetic metals Cr, Fe and Co too low in energy beside many of their compounds, so one that has been made can seem unstable, most of all where that element is among its competing phases."], "caution": "Some of these results are doubtful; see the notes after them.", "values": {"sites": {"Pr": {"Vzz_1e21_V_per_m2": null}, "Co": {"Vzz_1e21_V_per_m2": -0.15, "asymmetry": 0.0, "isotope": "59Co", "quadrupole_coupling_size_MHz": 1.57, "highest_NQR_line_MHz": 0.336}, "In1": {"Vzz_1e21_V_per_m2": 10.1, "asymmetry": 0.0, "Vzz_axis": "along c", "isotope": "115In", "quadrupole_coupling_size_MHz": 188, "highest_NQR_line_MHz": 31.3}, "In2": {"Vzz_1e21_V_per_m2": 19.8, "asymmetry": 0.41, "Vzz_axis": "at right angles to c", "isotope": "115In", "quadrupole_coupling_size_MHz": 369, "highest_NQR_line_MHz": 60.6}}}, "structure": {"cell": {"a": 4.597, "c": 7.59}, "sites": [["Pr", "1a", 0, 0, 0], ["Co", "1b", 0, 0, 0.5], ["In", "1c", 0.5, 0.5, 0], ["In", "4i", 0, 0.5, 0.3122]], "relaxed_in": "r²SCAN", "starting_structure": "a calculated one from the Materials Project"}, "ground_state": {"method": "r²SCAN", "program": "our DFT code", "energy_above_hull_meV_per_atom": 7, "magnetic_order_without_4f_moments": "antiferromagnetic", "kind_of_order_is_decided_in_this_method": false}, "notes_on_the_results": {"notes": ["In 10²¹ V/m², Vzz comes out as +1.27 (asymmetry 0.00) at Pr. That isn't given as a value, since the 4f electrons are frozen as a round shell, which leaves out their own gradient.", "By Löwdin's projections, In1's p orbital along the axis of Vzz holds 0.60 electrons, and the two across it 0.71 each on average; In2's p orbital along the axis of Vzz holds 0.52 electrons, and the two across it 0.75 each on average. These counts move charge from anions to cations, so they compare only between sites with like neighbours, and to about 0.03 electron. In our tests such counts followed large changes of a gradient, but not always those of about 10%.", "At Co, a coarser mesh of k-points may change the gradient by up to a quarter, or by 0.04 × 10²¹ V/m² where it is small.", "The remaining notes are on the crystal's structure and ground state.", "The magnetic order is undecided, since the lowest states are too close to rank with confidence. Only some starts reach its moments, and DFT often gives such a metal moments that the real one lacks, so this one's may not be real."]}, "run_times": {"this_property": ["Our DFT code, r²SCAN single point with electric field gradients, 2 runs (14 atoms, spin-polarised): 32 s (288 k-points) and 45 s (588 k-points) on 16 vCPUs (AMD EPYC).", "Our DFT code, r²SCAN single point (14 atoms, 288 k-points, spin-polarised): 33 s on 16 vCPUs (AMD EPYC).", "Together these used 29 vCPU-minutes."]}}